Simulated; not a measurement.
{"title": "PH₂* → PH* + H*, at two neighbouring atoms of a step's edge (Si–PH₂ and bare Si) on otherwise H-covered 4H-SiC(000-1) with bilayer steps", "sort": "decomposition of an adsorbed fragment", "process": "epitaxy on 4H-SiC from the vapour, or its doping, pretreatment or contamination", "equation": "PH₂* → PH* + H*", "surface": "H-covered 4H-SiC(000-1) with bilayer steps: the face that ends in C, with a strip of the top bilayer, four zigzag chains wide, that runs along ⟨11-20⟩ and repeats every eight. The slab is two atomic layers thinner between the strips. The site is at the edge that ends in atoms with one dangling bond each. At the other edge, a top atom of Si is bonded to the lower terrace, and one of C bears two H. The terraces are far narrower than an off-axis wafer's, and only one of the polytype's two sorts of bilayer is on top. Each dangling bond bears H, except at the reacting site. The site is two neighbouring atoms of a step's edge (Si and Si), of which the first bears PH₂ and the second nothing. What it costs to uncover a site isn't counted. In the equation, * marks a group on the surface.", "series": [{"series": "decomposition of an adsorbed fragment, as the face changes (reaction: PH₂* → PH* + H*; crystal: 4H-SiC; cover of the other sites: H; other atom's group: nothing)", "what_changes": "the face", "here": "(000-1) with bilayer steps, at two neighbouring atoms of a step's edge (Si–PH₂ and bare Si)"}, {"series": "decomposition of an adsorbed fragment, as the reaction changes (crystal: 4H-SiC; face: (000-1) with bilayer steps; cover of the other sites: H; site: two neighbouring atoms of a step's edge; other atom's group: nothing)", "what_changes": "the reaction", "here": "PH₂* → PH* + H*, at two neighbouring atoms of a step's edge (Si–PH₂ and bare Si)"}], "method": {"slab": "The slab has 6 atomic layers, and was built at the bulk's r²SCAN+rVV10 lattice constants. Its lowest two layers are held, as is the underside's ending of H. The top's reconstruction and cover were chosen, and weren't tested against others. For this record DFT relaxed all but the 96 held atoms of the slab's 233 (Si₈₀PC₈₀H₇₂), in a periodic cell of 12.30 by 21.30 Å at 90° (2.62 nm²) that is 20 Å high.", "dft": "Plane-wave PAW DFT in our DFT code, with a cutoff of 510 eV (around which the plane waves fade out), the single k-point (0.25, 0.25), Gaussian smearing of 0.02 eV and a dipole correction. Structures were converged on r²SCAN+rVV10's own forces, to 0.03 eV/Å unless a doubt says otherwise, by our optimiser, in which a learned potential only chooses the next point. Each energy is then a single point with a search for lower electronic states, magnetic ones included. The values in HSE06-D3(BJ), rev-vdW-DF2, RPBE and ωB97M-V are such single points on r²SCAN+rVV10's structures, and not those methods' own minima or saddles. RPBE has no dispersion term, so can put a state that dispersion binds, as it does a large adsorbed molecule, far too high.", "search": "Paths were searched with the potential PET-MAD (PET-MAD-S 1.6, learned from r²SCAN without spin), with D3(BJ) added. From 1 choice of reacting atoms it relaxed 95 poses with the bonds half made, tried to climb from 1 of them to saddles, and drove the bonds from 10 other starts, and found 11 paths, repeats included. One of the lowest paths was then tried in DFT. Each saddle has a negative curvature in DFT, and was followed down on both sides. A lower path, or another reaction altogether, may exist.", "clusters": "A value “on a cluster” is the slab's in ωB97M-V, plus the named method's less ωB97M-V's on C3H12PSi2, which is cut from each structure around the reacting atoms, with H on its 8 cut bonds. A gas is its own cluster. Those runs are our DFT code's, all-electron and scalar-relativistic, with the functionals in x2c-TZVPPall with added diffuse functions, and with no counterpoise correction. CCSD(T) is on restricted Hartree–Fock orbitals, with a frozen core and frozen natural orbitals, in x2c-TZVPPall, and MP2 adds the step to x2c-QZVPPall with diffuse functions, without extrapolating. Whatever the cluster leaves out, such as most of a molecule's binding by dispersion, stays the hybrid's. As a test of the cut, the change from r²SCAN+rVV10 to ωB97M-V in the barrier differs by 0.01 eV between cluster and slab, or 2% of that value.", "zero_point_terms": "They are harmonic, from the vibrations of 10 atoms at and around the reacting bonds, with all the others held. Each is for r²SCAN+rVV10's own states, and needn't suit a method whose value is between others.", "warnings": "The optimiser's points go through the program's interface for dynamics, which can warn of a trajectory's energy whenever the search jumps to an unrelated structure. A real change of electronic state at a given structure shows against its single point, and is then listed as a doubt."}, "known_errors": ["This sort of step missed our check against measurements. Against a barrier that we estimated from the measured lifetime of SiH₃ on Si(001) and an assumed prefactor, with zero-point terms added and the lowest of our mechanisms, r²SCAN+rVV10 was 0.34 eV too low (36% of its size). On the same structures the error was 0.34 eV (37%) in HSE06-D3(BJ), 0.53 eV (56%) in rev-vdW-DF2, 0.40 eV (43%) in RPBE.", "In 94 random steps of this kind, a second search with two to four times the tries found a path more than 0.1 eV lower, or one with no barrier, in 6, where barriers averaged 1.0 eV. Six slower ones hadn't ended, and neither search can find a mechanism that wasn't among its routes.", "On our structures, mostly of non-metals, VASP's single points repeated 133 of r²SCAN+rVV10's barriers to 0.008 eV on average (1% of their mean size), and 159 reaction energies to 0.012 eV (1%). A finer k-mesh moved such values by under 0.01 eV on average (under 1%), and by 0.17 eV at most.", "Energies are electronic ones, extrapolated to no smearing, with no zero-point, thermal or entropy terms and no spin–orbit coupling. They hold for this slab and coverage, and the slab's size wasn't varied for this case."], "reacting_bonds": {"site_and_mechanism": "the group's H moves to a surface Si atom that is two bonds from its site", "bonds_to_form": ["H232–Si18"], "bonds_to_break": ["P231–H232"]}, "outcome": "One saddle was found on the path.", "values": [{"quantity": "barrier", "definition": "The energy of the saddle less that of the surface before the step.", "eV": {"r²SCAN+rVV10": 0.4, "CCSD(T) on a cluster": 0.53, "HSE06-D3(BJ)": 0.4, "rev-vdW-DF2": 0.35, "RPBE": 0.39, "ωB97M-V": 0.52}, "agreement": "The slab's 4 methods with dispersion span 0.17 eV, or 43% of r²SCAN+rVV10's value.", "zero_point_term_to_add_eV": {"r²SCAN+rVV10": -0.1}}, {"quantity": "reverse barrier", "definition": "The energy of the saddle less that of the path's end.", "eV": {"r²SCAN+rVV10": 0.68, "CCSD(T) on a cluster": 0.92, "HSE06-D3(BJ)": 0.72, "rev-vdW-DF2": 0.59, "RPBE": 0.58, "ωB97M-V": 0.93}, "agreement": "The slab's 4 methods with dispersion span 0.34 eV, or 50% of r²SCAN+rVV10's value.", "zero_point_term_to_add_eV": {"r²SCAN+rVV10": -0.08}}, {"quantity": "reaction energy", "definition": "The energy of the path's end less that of the surface before the step. It's negative where the step releases energy. The product is the minimum in which this path ends, and may not be the lowest.", "eV": {"r²SCAN+rVV10": -0.29, "CCSD(T) on a cluster": -0.39, "HSE06-D3(BJ)": -0.32, "rev-vdW-DF2": -0.24, "RPBE": -0.2, "ωB97M-V": -0.41}, "agreement": "The slab's 4 methods with dispersion agree on the sign, and span 0.17 eV, or 59% of r²SCAN+rVV10's value. RPBE, without dispersion, has the same sign as r²SCAN+rVV10.", "zero_point_term_to_add_eV": {"r²SCAN+rVV10": -0.02}}, {"quantity": "reaction energy to the lowest product found", "definition": "The same equation's energy, to the lowest product of a separate search over sites and conformers, which a learned potential proposed and DFT relaxed. No path to that product was calculated. This case's series take this value. Its route or site, before it relaxed: the group's H moves to a surface Si atom that is two bonds from its site. In it Si18 is bonded to H232, C1, C2 and C46; P231 is bonded to H233 and Si19; H232 is bonded to Si18.", "eV": {"r²SCAN+rVV10": -0.41, "HSE06-D3(BJ)": -0.45, "rev-vdW-DF2": -0.37, "RPBE": -0.32, "ωB97M-V": -0.54}, "agreement": "The slab's 4 methods with dispersion agree on the sign, and span 0.17 eV, or 41% of r²SCAN+rVV10's value. RPBE, without dispersion, has the same sign as r²SCAN+rVV10."}], "rate_constants": {"about": "log₁₀ of rates in s⁻¹ over one saddle at one site, by harmonic transition-state theory. Each takes its method's energies, and r²SCAN+rVV10's quantum vibrations of the atoms that the zero-point terms cover, with those under 50 cm⁻¹ raised to that. The spread is that of the methods with dispersion. It isn't the whole error, since tunnelling, other paths, anharmonic motion and the other atoms' entropy are left out. None is given where a barrier is too low for the theory, or from a molecule that the method binds by under 3kT. They haven't been checked against measurements, and aren't rates of growth or etching.", "tables": [{"of": "From the surface before the step over the saddle.", "rates": [{"celsius": 1100, "log10_per_second": {"r²SCAN+rVV10": 11.6, "CCSD(T) on a cluster": 11.1, "HSE06-D3(BJ)": 11.6, "rev-vdW-DF2": 11.8, "RPBE": 11.7, "ωB97M-V": 11.2}, "spread_in_decades": 0.7}, {"celsius": 1350, "log10_per_second": {"r²SCAN+rVV10": 11.8, "CCSD(T) on a cluster": 11.4, "HSE06-D3(BJ)": 11.8, "rev-vdW-DF2": 12.0, "RPBE": 11.9, "ωB97M-V": 11.5}, "spread_in_decades": 0.6}, {"celsius": 1600, "log10_per_second": {"r²SCAN+rVV10": 12.0, "CCSD(T) on a cluster": 11.6, "HSE06-D3(BJ)": 12.0, "rev-vdW-DF2": 12.1, "RPBE": 12.0, "ωB97M-V": 11.6}, "spread_in_decades": 0.5}]}, {"of": "Backwards from the path's end over the saddle.", "rates": [{"celsius": 1100, "log10_per_second": {"r²SCAN+rVV10": 10.2, "CCSD(T) on a cluster": 9.3, "HSE06-D3(BJ)": 10.0, "rev-vdW-DF2": 10.5, "RPBE": 10.5, "ωB97M-V": 9.3}, "spread_in_decades": 1.2}, {"celsius": 1350, "log10_per_second": {"r²SCAN+rVV10": 10.5, "CCSD(T) on a cluster": 9.8, "HSE06-D3(BJ)": 10.4, "rev-vdW-DF2": 10.8, "RPBE": 10.8, "ωB97M-V": 9.8}, "spread_in_decades": 1.0}, {"celsius": 1600, "log10_per_second": {"r²SCAN+rVV10": 10.8, "CCSD(T) on a cluster": 10.2, "HSE06-D3(BJ)": 10.7, "rev-vdW-DF2": 11.1, "RPBE": 11.1, "ωB97M-V": 10.1}, "spread_in_decades": 1.0}]}]}, "states": {"about": "All of these are r²SCAN+rVV10's, unless a key names another method. An atom's number is its place in the cell, and a bonded neighbour is any atom within about 1.3 times the sum of the covalent radii, which at a saddle can be a mere contact. Energies count from the surface before the step, with any arriving gas far away. An imaginary wavenumber is from DFT's curvature along a direction that the optimiser's model gave, so its size is a lower limit. Stiff vibrations are the harmonic ones above 1300 cm⁻¹, of the atoms around the reacting bonds alone. Atoms' moments are Hirshfeld's. A slab's gap and edges are those of the whole thin slab at its k-points, surface states and underside included, so they aren't the material's own. Those points omit Γ, so they can overstate even the slab's gap, and serve only to compare states. The dipole is the whole cell's, and is positive where its positive end is on top.", "in_order": [{"state": "the surface before the step", "is": "a minimum", "energy_eV": 0.0, "lengths_Å": {"H232–Si18": 2.95, "P231–H232": 1.42}, "stiff_vibrations_per_cm": [2337, 2415, 3007, 3016], "bonded_neighbours_Å": {"Si18": "C1 1.87, C2 1.87, C46 1.88", "P231": "H233 1.42, H232 1.42, Si19 2.30", "H232": "P231 1.42"}, "bader_charges_e": {"Si18": 2.15, "P231": 0.43, "H232": -0.51}, "moments_muB": {"cell": 1.0, "Si18": 0.55}, "gap_eV": {"r²SCAN+rVV10": 1.83, "HSE06-D3(BJ)": 2.26}, "band_edges_from_the_vacuum_eV": {"r²SCAN+rVV10": {"highest_filled": -3.89, "lowest_empty": -2.05}, "HSE06-D3(BJ)": {"highest_filled": -4.17, "lowest_empty": -1.92}}, "dipole_e_Å": 2.3}, {"state": "the path's start", "is": "a minimum", "energy_eV": 0.0, "lengths_Å": {"H232–Si18": 2.96, "P231–H232": 1.42}}, {"state": "the saddle", "is": "a saddle", "energy_eV": 0.4, "lengths_Å": {"H232–Si18": 1.83, "P231–H232": 1.74}, "angles_deg": {"P231–H232–Si18": 135}, "imaginary_wavenumber_per_cm": 1138, "stiff_vibrations_per_cm": [2392, 3000, 3013], "bonded_neighbours_Å": {"Si18": "H232 1.83, C2 1.86, C1 1.87, C46 1.88", "P231": "H233 1.42, H232 1.74, Si19 2.28", "H232": "P231 1.74, Si18 1.83"}, "bader_charges_e": {"Si18": 2.42, "P231": -0.06, "H232": -0.28}, "moments_muB": {"cell": 1.0, "P231": 0.4, "Si18": 0.28}, "gap_eV": {"r²SCAN+rVV10": 1.31, "HSE06-D3(BJ)": 1.76}, "dipole_e_Å": 2.26}, {"state": "the path's end", "is": "a minimum", "energy_eV": -0.29, "lengths_Å": {"H232–Si18": 1.5, "P231–H232": 3.14}, "stiff_vibrations_per_cm": [2129, 2404, 3002, 3007], "bonded_neighbours_Å": {"Si18": "H232 1.50, C1 1.87, C2 1.87, C46 1.88", "P231": "H233 1.42, Si19 2.29", "H232": "Si18 1.50"}, "bader_charges_e": {"Si18": 2.88, "P231": -0.08, "H232": -0.71}, "moments_muB": {"cell": 1.0, "P231": 0.8}, "gap_eV": {"r²SCAN+rVV10": 1.46, "HSE06-D3(BJ)": 2.12}, "dipole_e_Å": 2.29}]}, "structures": {"about": "Positions in Å of the reacting groups and the atoms that hold them, with the vacuum along +z. The slab is periodic in its plane, so two bonded atoms may be printed a cell apart. The minima and saddles are r²SCAN+rVV10's.", "the path's start": "C1 1.53 9.74 13.13; C2 4.60 9.75 13.13; Si18 3.07 8.88 12.50; Si19 6.15 8.87 12.57; C46 3.07 8.88 10.62; P231 6.07 7.06 13.98; H232 4.71 6.75 13.74; H233 6.56 5.97 13.22", "the saddle": "C1 1.55 9.70 13.14; C2 4.61 9.84 13.12; Si18 3.13 8.90 12.52; Si19 6.12 8.89 12.56; C46 3.08 8.87 10.64; P231 5.55 7.12 13.88; H232 3.96 7.44 13.24; H233 5.87 5.96 13.13", "the path's end": "C1 1.53 9.74 13.12; C2 4.60 9.76 13.12; Si18 3.07 8.88 12.51; Si19 6.14 8.87 12.56; C46 3.07 8.87 10.63; P231 6.06 7.03 13.92; H232 3.08 7.48 13.04; H233 6.36 5.96 13.04"}, "run_times": ["relaxations with the learned potential PET-MAD and D3(BJ) (233 atoms): 73 s on 8 vCPUs (Intel Xeon).", "search for the step's paths with the learned potential PET-MAD and D3(BJ) (233 atoms): 662 s on 16 vCPUs (Intel Xeon).", "r²SCAN+rVV10 relaxation in our DFT code, with the learned potential PET-MAD choosing the steps, 4 runs (233 atoms): 258 to 464 s each on 16 vCPUs (AMD EPYC).", "r²SCAN+rVV10 single point in our DFT code, with a search for lower electronic states, 7 runs (233 atoms): 218 to 610 s each on 16 vCPUs (AMD EPYC, AMD EPYC 9755, Intel Xeon).", "r²SCAN+rVV10 search for saddles and their ends in our DFT code, with the learned potential PET-MAD choosing the steps (233 atoms): 1,783 s on 16 vCPUs (AMD EPYC).", "search for the lowest product with the learned potential PET-MAD and D3(BJ) (233 atoms): 476 s on 16 vCPUs (Intel Xeon).", "rev-vdW-DF2 single point in our DFT code, with a search for lower electronic states, 2 runs (233 atoms): 181 to 193 s each on 16 vCPUs (AMD EPYC).", "RPBE single point in our DFT code, with a search for lower electronic states, 2 runs (233 atoms): 123 to 145 s each on 16 vCPUs (AMD EPYC).", "HSE06-D3(BJ) single point in our DFT code, with a search for lower electronic states (233 atoms): 24 s on one H100.", "ωB97M-V single point in our DFT code, with a search for lower electronic states (233 atoms): 86 s on one H100.", "HSE06-D3(BJ) single point in our DFT code, with a search for lower electronic states (233 atoms): 29 s on one H200.", "ωB97M-V single point in our DFT code, with a search for lower electronic states (233 atoms): 76 s on one H200.", "rev-vdW-DF2 single points on 2 structures in our DFT code, with a search for lower electronic states (233 atoms): 314 s on 16 vCPUs (AMD EPYC).", "RPBE single points on 2 structures in our DFT code, with a search for lower electronic states (233 atoms): 356 s on 16 vCPUs (AMD EPYC).", "HSE06-D3(BJ) single points on 2 structures in our DFT code, with a search for lower electronic states (233 atoms): 41 s on one H200.", "ωB97M-V single points on 2 structures in our DFT code, with a search for lower electronic states (233 atoms): 140 s on one H200.", "r²SCAN+rVV10 force constants by finite differences in our DFT code, 3 runs (233 atoms): 3,589 to 4,664 s each on 16 vCPUs (AMD EPYC, Intel Xeon).", "single points of a molecule or a capped cluster in HSE06-D3(BJ), ωB97M-V, r²SCAN+rVV10, in a triple-zeta basis, in our DFT code, 3 runs (18 atoms): 22 to 45 s each on 8 vCPUs (AMD EPYC).", "CCSD(T) of a molecule or a capped cluster in a triple-zeta basis, with MP2 in a quadruple-zeta one, in our DFT code, 3 runs (18 atoms): 121 to 192 s each on 16 vCPUs (AMD EPYC)."]}